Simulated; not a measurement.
{"formula": "MoO2", "space_group": "P4_2/mnm", "property": "Raman spectrum", "method": {"name": "harmonic modes at Γ, from force constants by displacements in r²SCAN+U", "program": "The DFT code, with our own scripts for the modes and their symmetries", "known_error": "In our tests on 8 metals, half of 23 measured Raman lines were met within 2.1%, but three were 13 to 15% off."}, "notes": ["The lines' areas aren't calculated.", "The magnetic order has less symmetry than the atoms, and the modes are averaged over its domains, so any splitting that it causes is left out.", "Scattering by magnons is left out.", "The k-points can move a metal's low modes far: in our tests a denser mesh raised one by half in one metal, and made a large imaginary one real in another.", "The remaining notes are on the crystal's structure and ground state.", "r²SCAN+U can choose the wrong magnetic order, or give one to a crystal that really has none."], "caution": "Some of these results are doubtful; see the notes after them.", "values": {"lines_allowed_by_symmetry": 4, "strongest_line_cm-1": null, "strongest_line_percent_of_area": null, "strongest_line_efficiency_1e-9_per_cm_per_sr": null, "total_efficiency_1e-9_per_cm_per_sr": null, "lines": [{"frequency_cm-1": 156, "symmetry": "B1g", "kinetic_energy_and_motion": "O 100%"}, {"frequency_cm-1": 430, "symmetry": "Eg", "kinetic_energy_and_motion": "O 100%; stretches Mo–O"}, {"frequency_cm-1": 520, "symmetry": "B2g", "kinetic_energy_and_motion": "O 100%; stretches Mo–O"}, {"frequency_cm-1": 565, "symmetry": "A1g", "kinetic_energy_and_motion": "O 100%; stretches Mo–O"}], "optical_modes_by_where_symmetry_allows_them": {"Raman": "A1g + B1g + B2g + Eg", "infrared": "A2u + 3Eu", "neither Raman nor infrared": "A2g + 2B1u"}}, "structure": {"cell": {"a": 4.655, "c": 3.201}, "sites": [["Mo", "2a", 0, 0, 0], ["O", "4f", 0.3033, 0.3033, 0]], "relaxed_in": "r²SCAN+U (U = 2.7 eV on Mo)", "starting_structure": "a calculated one from the Materials Project"}, "ground_state": {"method": "r²SCAN+U", "program": "dft", "energy_above_hull_meV_per_atom": 0, "magnetic_order": "ferromagnetic"}, "notes_on_the_results": {"notes": ["In r²SCAN+U the crystal has no gap, so any laser would be in resonance.", "A separate calculation of its harmonic spectrum, by frozen waves, found no imaginary mode at its own wavevectors.", "The remaining notes are on the crystal's structure and ground state.", "The crystal's relaxation moved far from the starting structure.", "The crystal's relaxation began in space group P2_1/c with 12 atoms in the primitive cell, and ended within 0.03 Å of the higher symmetry of space group P4_2/mnm.", "Learned potentials relaxed some other structures of this formula and put them higher, and DFT didn't calculate them, so one may still be lower.", "The crystal comes out as a metal with its U, which suits insulators: a U favours moments, and an order of charges or orbitals that would open a gap can be missed.", "A U works against bonds between atoms of Mo or W, and favours moments in their place: in our tests with r²SCAN, it removed the pairs of MoO₂'s measured structure, and took the real La₂Mo₂O₇ from 9 to 67 meV per atom above the hull. Here such atoms have moments and lie near enough to bond, so those moments, the structure and any gap may be false, and the crystal may seem more stable than it is."]}, "run_times": {"this_property": ["r²SCAN+U finite-difference Γ-point phonons with their ground state (6 atoms, 1,296 k-points, spin-polarised): 2.4 min on 16 vCPUs (AMD EPYC)."]}}